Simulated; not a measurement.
{"formula": "Cs2RbMn3Cl9", "space_group": "R-3m", "property": "effective masses", "method": {"name": "r²SCAN+U+rVV10 without spin–orbit coupling or phonons, as the bare bands' conductivity masses, averaged over each edge's carriers at 300 K", "program": "The DFT code and BoltzTraP2 26.3.1"}, "notes": ["A carrier's mass is the harmonic mean over directions.", "The distance to the next band is the least at one k-point, among the states within 0.1 eV of the edge.", "Spin–orbit coupling splits a degenerate valence top, and can make the holes' density-of-states mass lighter.", "The moments are held in their order, which a real crystal may have lost at 300 K. Another order, even of nearly the same energy, can halve or double a heavy mass.", "Values are capped at 50 mₑ. A heavier mass is only rough, and the interpolation's noise can make it far too light.", "These masses can depend strongly on the U, and with the same U two codes differed by a quarter in one of our tests. Real carriers in such a crystal may hop as small polarons, which are left out.", "The remaining notes are on the crystal's structure and ground state.", "In our tests on five chlorides and bromides, the gap in r²SCAN with a U was up to 1.5 eV too narrow.", "r²SCAN+U+rVV10 can choose the wrong magnetic order, or give one to a crystal that really has none."], "caution": "Some of these results are doubtful; see the notes after them.", "structure": {"cell": {"a": 7.182, "c": 27.098}, "sites": [["Cs", "6c", 0, 0, 0.22], ["Rb", "3a", 0, 0, 0], ["Mn", "3b", 0, 0, 0.5], ["Mn", "6c", 0, 0, 0.3849], ["Cl", "9e", 0.5, 0, 0], ["Cl", "18h", 0.1612, 0.8388, 0.5572]], "relaxed_in": "r²SCAN+U+rVV10 (U = 1.7 eV on Mn)", "starting_structure": "a calculated one, made by putting other elements into a structure from the Materials Project or the Crystallography Open Database and relaxing it with the learned potential PET-OMat"}, "values": {"electron_mass_mₑ": 6.7, "electron_masses_by_direction_mₑ": {"in the ab plane": 4.5, "along c": "over 50"}, "electron_density_of_states_mass_mₑ": 5.7, "effective_density_of_conduction_states_at_300_K_per_cm3": 3.4e+20, "distance_to_the_next_conduction_band_of_its_spin_eV": 0.01, "hole_mass_mₑ": 7.1, "hole_masses_by_direction_mₑ": {"in the ab plane": 4.7, "along c": "over 50"}, "hole_density_of_states_mass_mₑ": 11, "effective_density_of_valence_states_at_300_K_per_cm3": 9e+20, "distance_to_the_next_valence_band_of_its_spin_eV": 0.0}, "ground_state": {"method": "r²SCAN+U+rVV10", "program": "dft", "energy_above_hull_meV_per_atom": 2, "magnetic_order": "antiferromagnetic"}, "notes_on_the_results": {"notes": ["Electrons: 4.48 mₑ in the ab plane and 290 along c, with a harmonic mean of 6.68. Their density-of-states mass, with all bands and valleys, is 5.66 mₑ. At the edge's own wavevector, the next band of its spin lies 0.02 eV higher. Among the states within 0.1 eV of the edge, that vertical distance falls to about 0.01 eV.", "Holes: 4.74 mₑ in the ab plane and 1900 along c, with a harmonic mean of 7.09. Their density-of-states mass, with all bands and valleys, is 10.9 mₑ. Two bands of one spin meet at the edge, to within 5 meV.", "The magnetic cell is twice as large as the crystal's primitive cell. That folds the bands, so the next band can be the same one, brought from another wavevector."], "on_the_method": {"known_error": "We have no test on magnets or on bands as narrow as its electrons' and holes', whose masses depend strongly on the functional and the U, and whose real carriers often hop as small polarons."}}, "run_times": {"this_property": ["r²SCAN+U+rVV10 single point with band energies, 7 runs (30 atoms, 64 k-points, spin-polarised): from 28 s (bands at 14 k-points) to 4.2 min (bands at 160 k-points) on 16 vCPUs, summing to 19 min.", "BoltzTraP2, band interpolation and Boltzmann transport (30 atoms, 34 bands, 176 irreducible k-points): 8 s on 4 vCPUs (AMD EPYC).", "Together these used 5.0 vCPU-hours."]}}